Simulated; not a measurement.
{"formula": "CuAlSe2", "space_group": "I-42d", "property": "point defect", "of": {"defect": "F on Se's site"}, "method": {"name": "r²SCAN supercell at one k-point, searched from several starting structures in PBEsol, corrected for its size, and set against HSE06's band edges", "program": "VASP 6.6.1, with our DFT code for the band edges and the permittivity, and pydefect 0.10.1 for the correction", "known_error": "Twenty donors' levels were 0.15 eV from measured ones on average, but the seven deeper than 0.1 eV were 0.4 off and the worst 1.4; formation energies were 0.5 eV off for Schottky and Frenkel pairs, nearly all in halides, and a like calculation of neutral oxygen vacancies was 0.8 eV off."}, "notes": ["Charges from +1 to −1 were calculated, in a supercell of 48 atoms whose images lie 10.4 Å apart. There, at one k-point, VASP relaxed nine defect structures with PBEsol, and then, with r²SCAN, the best at each charge that the defect held. A relaxation stops, often at its first step in the second functional, once it is predicted to gain under 4 meV more in the first or 8 meV in the second, and that gain is counted. One that runs out of steps may have up to 50 meV left. The size correction (after Kumagai and Oba) uses a static permittivity of 8.8 to 9.0 by axis.", "F₂ is taken as no richer than at 1000 K and 1 bar, and all else is at 0 K.", "Only the nearest neighbours are listed, so longer bonds may be left out.", "The remaining notes are on the crystal's structure and ground state.", "r²SCAN puts Cu's and Ag's filled d levels too high, so such a compound's gap is typically 0.6 to 1.1 eV too narrow, and can close."], "structure": {"cell": {"a": 5.595, "c": 11.046}, "sites": [["Cu", "4a", 0, 0, 0], ["Al", "4b", 0, 0, 0.5], ["Se", "8d", 0.2526, 0.25, 0.125]], "relaxed_in": "r²SCAN", "starting_structure": "a measured one from the Crystallography Open Database"}, "values": {"host_band_gap_eV": 2.28, "stable_charges": [1, -1], "transition_levels": [{"charges": "+1/-1", "above_valence_band_eV": 1.63, "below_conduction_band_eV": 0.65}], "formation_energy_with_fermi_level_at_valence_band_top_eV": {"+1": 1.07, "-1": 4.33}, "formation_energy_with_fermi_level_in_mid_gap_eV": 2.21, "growth_for_these_energies": {"favours_the_defect": "most", "chemical_potentials_from_elements_at_0_K_eV": {"F": -4.82, "Se": -0.99}, "in_equilibrium_with": ["elemental Cu", "solid AlF₃ from the Materials Project", "solid CuAl₅Se₈ (structure by analogy)"]}}, "ground_state": {"method": "r²SCAN", "program": "our DFT code", "energy_above_hull_meV_per_atom": 0, "magnetic_order": "none"}, "notes_on_the_results": {"notes": ["Aligned by the mean electrostatic potential, HSE06's valence-band top lies 0.70 eV below r²SCAN's, and its conduction-band bottom 0.07 eV above r²SCAN's, whose gap is 1.51 eV with the supercell's settings. Unless it is said below, a deep level stays put while those edges move, so its depth changes by that edge's shift.", "The level (+1/−1) takes more than one electron at once (negative U), and there the charge 0 lies 0.17 eV higher.", "At a charge of +1, it has 2 Al at 1.87 Å, where Se had 2 Al at 2.40 Å and 2 Cu at 2.42 Å, and lies 1.0 Å off the site. At a charge of −1, it has 1 Al at 1.69 Å, where Se had 2 Al at 2.40 Å and 2 Cu at 2.42 Å, and lies 1.1 Å off the site, and one Cu atom has moved 1.1 Å off its site.", "The following capture's numbers are only for information, and aren't settled, since one of its two states is never stable. At a charge of 0 the defect can capture a hole from the valence-band top, which frees 1.80 eV. The atoms then move, by 5.4 amu^½ Å in mass-weighted distance, and give 0.76 eV to phonons, so the emission peaks at 1.04 eV. Of that relaxation, 0.05 eV is the correction for the cell's size, mostly for the ions' polarisation beyond it. The motion and its forces are only those within the cell. By the forces that set off that motion, the phonons' mean energy is 28 meV, and so the Huang–Rhys factor is 27. That makes the band 0.34 eV wide at half its height in the cold, and 0.49 eV at 300 K. The two states' parabolas cross 0.35 eV up, which is the classical barrier to capture without light. Any error in HSE06's gap passes into these energies. This capture is at the level (+1/0), 1.80 eV above the valence-band top and 0.48 eV below the conduction-band bottom. That isn't among the levels above, since the state at a charge of 0 misses being stable by 0.17 eV where it comes nearest. In that state the electron traps itself. 26% of its orbital is on one Al, with 14% on one Se and 8% on one Cu nearby. The Al's bond to F, of 1.87 Å, lengthens by 0.18 Å, and its 3 bonds to Se, of 2.37 to 2.43 Å, lengthen by between 0.09 and 0.14 Å. The Al moves 0.38 Å relative to those neighbours.", "With the Fermi level at the valence-band top, the formation energy is 2.87 eV at a charge of 0. By these runs that charge is never stable."]}, "run_times": {"this_property": ["Our DFT code, r²SCAN single point (8 atoms, 75 k-points): 9 s on 4 vCPUs (Intel Xeon).", "Our DFT code, HSE06 single point with band energies (8 atoms, 75 k-points, bands at 1 k-point): 74 s on 16 vCPUs (Intel Xeon).", "Our DFT code, r²SCAN single point with band energies (8 atoms, 147 k-points, bands at 4 k-points): 14 s on 4 vCPUs (Intel Xeon).", "Our DFT code, r²SCAN DFPT Γ-point phonons, permittivity and Born charges with their ground state (8 atoms, 5×5×5 k-mesh, 6×6×6 k-mesh for the field's response in a reduced basis): 4.8 min on 16 vCPUs (Intel Xeon).", "pydefect, finite-size charge corrections, 14 runs: 2 to 3 s each on 4 vCPUs (AMD EPYC), summing to 34 s.", "Its runs, timed or not, include those on the perfect crystal, and any on an element, but not those behind its hull of competing phases."]}}